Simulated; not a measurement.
{"formula": "BaFeN2", "space_group": "Cmce", "property": "a calculation that gave no result", "of": {"calculation": "the phonons' Boltzmann equation", "settings": {"functional": "r2SCAN", "temperature": 300, "grain": 100}}, "method": {"name": "the phonons' Boltzmann equation, for the crystal as relaxed in r²SCAN", "program": "dft"}, "notes": ["The remaining notes are on the crystal's structure and ground state.", "r²SCAN can choose the wrong magnetic order, or give one to a crystal that really has none."], "caution": "The crystal's structure or ground state is in some doubt; see the notes after the results.", "structure": {"cell": {"a": 5.784, "b": 11.34, "c": 7.709}, "sites": [["Ba", "8f", 0, 0.1609, 0.0619], ["Fe", "8f", 0, 0.0508, 0.6353], ["N", "8e", 0.25, 0.4002, 0.25], ["N", "8f", 0, 0.1092, 0.4111]], "relaxed_in": "r²SCAN", "starting_structure": "a calculated one, made by putting other elements into a structure from the Materials Project or the Crystallography Open Database and relaxing it with the learned potential PET-OMat"}, "ground_state": {"method": "r²SCAN", "program": "dft", "energy_above_hull_meV_per_atom": 0, "magnetic_order": "antiferromagnetic"}, "notes_on_the_results": {"notes": ["The conductivity isn't settled, since in 2 of the first 2 pairs of displaced supercells the electrons settled with other magnetic moments than the crystal's at rest.", "The remaining notes are on the crystal's structure and ground state.", "Learned potentials relaxed some other structures of this formula and put them higher, and DFT didn't calculate them, so one may still be lower.", "In its magnetic order, a distortion shifts atoms by up to 0.06 Å, which is averaged out in the structure that is given.", "Without a U, the gap in r²SCAN of a compound with moments on an open d shell can be several times too narrow."]}, "run_times": {"this_calculation": ["Drawing of randomly displaced supercells: 2 s on 4 vCPUs (AMD EPYC).", "r²SCAN single point, 4 runs (spin-polarised): from 74 s (48 atoms, 36 k-points) to 6.8 min (80 atoms, 18 k-points) on 16 vCPUs (AMD EPYC), summing to 17 min.", "Together these used 4.6 vCPU-hours."]}}